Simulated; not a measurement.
{"formula": "Ba2Cd2O2TeS", "space_group": "P3m1", "property": "effective masses", "method": {"name": "r²SCAN+rVV10 without spin–orbit coupling or phonons, as the bare bands' conductivity masses, averaged over each edge's carriers at 300 K", "program": "The DFT code and BoltzTraP2 26.3.1", "known_error": "In our tests against HSE06 with spin–orbit coupling, r²SCAN's mean masses were 8% off for the electrons of 12 semiconductors and 13% off for the holes of nine, which were mostly too light."}, "notes": ["A carrier's mass is the harmonic mean over directions.", "The distance to the next band is the least at one k-point, among the states within 0.1 eV of the edge.", "Spin–orbit coupling on its heavy atoms can change the masses markedly.", "Values are capped at 50 mₑ. A heavier mass is only rough, and the interpolation's noise can make it far too light.", "The remaining notes are on the crystal's structure and ground state.", "The gap of an oxide of Zn, Cd, In or tetravalent Sn in r²SCAN+rVV10 is often half the real one.", "With spin–orbit coupling a gap in r²SCAN+rVV10 is usually too narrow, so it needn't be nearer the real one than the gap without."], "structure": {"cell": {"a": 4.328, "c": 12.614}, "sites": [["Ba", "1a", 0, 0, 0], ["Ba", "1b", "1/3", "2/3", 0.4692], ["Cd", "1c", "2/3", "1/3", 0.2499], ["Cd", "1c", "2/3", "1/3", 0.7817], ["O", "1c", "2/3", "1/3", 0.418], ["O", "1c", "2/3", "1/3", 0.9499], ["Te", "1a", 0, 0, 0.6834], ["S", "1b", "1/3", "2/3", 0.1865]], "relaxed_in": "r²SCAN+rVV10", "starting_structure": "a calculated one from the Open Quantum Materials Database"}, "values": {"electron_mass_mₑ": 0.3, "electron_masses_by_direction_mₑ": {"in the ab plane": 0.24, "along c": 0.61}, "electron_density_of_states_mass_mₑ": 0.31, "effective_density_of_conduction_states_at_300_K_per_cm3": 4.4e+18, "conduction_bottom_at": "Γ", "distance_to_the_next_conduction_band_eV": 1.47, "hole_mass_mₑ": 0.75, "hole_masses_by_direction_mₑ": {"in the ab plane": 0.5, "along c": "over 50"}, "hole_density_of_states_mass_mₑ": 2.2, "effective_density_of_valence_states_at_300_K_per_cm3": 8.1e+19, "valence_top_at": "Γ", "distance_to_the_next_valence_band_eV": 0.0}, "ground_state": {"method": "r²SCAN+rVV10", "program": "dft", "energy_above_hull_meV_per_atom": 11, "magnetic_order": "none"}, "notes_on_the_results": {"notes": ["Holes, whose edge lies at Γ: 0.50 mₑ in the ab plane and 3100 along c, with a harmonic mean of 0.75. Their density-of-states mass, with all bands and valleys, is 2.19 mₑ. Two bands meet at the edge, to within 5 meV."]}, "run_times": {"this_property": ["r²SCAN+rVV10 single point with band energies, 3 runs (8 atoms, 54 k-points): from 22 s (bands at 50 k-points) to 23 s (bands at 69 k-points) on 4 vCPUs (Intel Xeon), summing to 67 s.", "r²SCAN+rVV10 single point with band energies, 3 runs (8 atoms, 54 k-points): from 12 s (bands at 137 k-points) to 27 s (bands at 320 k-points) on 16 vCPUs, summing to 52 s.", "BoltzTraP2, band interpolation and Boltzmann transport (8 atoms, 3 bands, 291 irreducible k-points): 24 s on 4 vCPUs (AMD EPYC).", "Together these used 20 vCPU-minutes."]}}